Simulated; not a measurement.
{"formula": "LiAcPt2Sn2", "space_group": "P-3m1", "property": "Bader charges", "method": {"name": "r²SCAN, with Bader's analysis of the density", "program": "our DFT code", "known_error": "In our tests on over 100 crystals, our DFT code's and VASP's mean charges of an element differed by 0.01 e in the median, and by about 0.3 e at most, in perchlorates, where our DFT code's match a calculation with all the electrons."}, "notes": ["A Bader charge is not an oxidation state: in a salt it's usually smaller, and in an alloy it also counts how the atoms share the space.", "Our own script averages the atoms' charges, and gives any maximum of the density on a bond between two like atoms of a non-metal or metalloid to those atoms.", "Electrons between the atoms, as in an electride, count as an atom's unless the density has a maximum there.", "The values leave out spin–orbit coupling."], "values": {"mean_charges_e": {"Li": 0.87, "Ac": 1.82, "Pt": -1.62, "Sn": 0.28}, "mean_basin_volumes_Å3": {"Li": 3.6, "Ac": 26.0, "Pt": 29.8, "Sn": 22.9}}, "structure": {"cell": {"a": 4.597, "c": 7.374}, "sites": [["Li", "1a", 0, 0, 0], ["Ac", "1b", 0, 0, 0.5], ["Pt", "2d", "1/3", "2/3", 0.2077], ["Sn", "2d", "1/3", "2/3", 0.8293]], "relaxed_in": "r²SCAN", "starting_structure": "a calculated one from the Alexandria database"}, "ground_state": {"method": "r²SCAN", "program": "our DFT code", "energy_above_hull_meV_per_atom": 0, "magnetic_order": "none"}, "run_times": {"this_property": ["Our DFT code, r²SCAN single point with Bader charges (6 atoms, 847 k-points): 27 s on 4 vCPUs (Intel Xeon)."]}}